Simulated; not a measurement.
{"formula": "Cs3CaCu2F9", "space_group": "P-3m1", "property": "relaxed structure and formation energy", "method": {"name": "r²SCAN", "program": "dft", "known_error": "On oxides and halides in our tests, it missed measured formation enthalpies by 0.07 eV per atom and volumes by 1% on average. Its competing phases and elements may have used any of our builds. Put on one zero, their energies agreed within 0.13 meV per atom in nine of ten, but about one magnetic run in fifty ended in another state."}, "notes": ["A learned potential took the relaxation's first steps, and DFT finished it. No distortion of lower symmetry was looked for, except any that an order of spins or orbitals brings, so the crystal may be unstable against one.", "The hull is built from a list of measured and predicted phases of these elements, in the same method. Most of those were relaxed by a learned potential and then loosely by DFT, which in a few left the potential's cell as it was.", "In our tests the cohesive energies of 22 transition metals missed by 0.4 eV per atom on average, and a compound carries its elements' errors in proportion.", "A label such as Cs1 counts that element's sites, in the structure's order.", "The formation energy is relative to bcc Cs, fcc Ca, fcc Cu and F₂ molecules.", "Our list of phases has no other structure of this formula, so none was compared.", "Without a U, r²SCAN can turn an insulating oxide or halide with moments into a metal.", "r²SCAN can give a metal moments that are too large, or that the real one lacks, and can choose the wrong order."], "caution": "Some of these results are doubtful; see the notes after them.", "values": {"formation_energy_eV_per_atom": -2.758, "energy_above_hull_meV_per_atom": 63, "cohesive_energy_eV_per_atom": 4.08, "band_gap_eV": 0.0, "states_at_fermi_level_per_eV_per_atom": 0.1, "unenhanced_sommerfeld_coefficient_mJ_per_K2_per_mol_of_atoms": 0.23, "density_g_per_cm3": 5.17, "volume_Å3_per_atom": 15.78, "magnetic_order": "ferromagnetic", "kind_of_order_is_decided_in_this_method": false, "net_moment_μB_per_formula_unit": 2.0, "dimensions_of_bonding": 3, "is_polar": false, "nearest_neighbours_Å": {"Cu–F": 2.06, "Ca–F": 2.28, "Cs–F": 3.01}, "neighbours": {"Cs1": "12 F (6 at 3.01 and 6 at 3.03 Å) [CsF₁₂ cuboctahedron]", "Cs2": "12 F (3 at 3.02, 6 at 3.03 and 3 at 3.08 Å) [CsF₁₂ cuboctahedron]", "Ca": "6 F at 2.28 Å [CaF₆ octahedron]", "Cu": "6 F (3 at 2.06 and 3 at 2.10 Å) [CuF₆ octahedron]", "F1": "2 Cu at 2.10 Å (180° apart) and 4 Cs (2 at 3.02 and 2 at 3.03 Å)", "F2": "1 Cu at 2.06 Å, 1 Ca at 2.28 Å and 4 Cs (1 at 3.01, 2 at 3.03 and 1 at 3.08 Å)"}, "shortest_distances_of_other_pairs_Å": {"Cs–Cu": 3.62, "Cs–Ca": 3.72}, "lowest_mixture_of_other_formulas": [{"formula": "Cs2CuF4", "space_group": "Cmce", "share_of_atoms": 0.467, "formation_energy_eV_per_atom": -2.546, "structure_is_by_analogy": true}, {"formula": "CsCuF3", "space_group": "I4/mcm", "share_of_atoms": 0.333, "formation_energy_eV_per_atom": -2.352, "structure_is_by_analogy": true}, {"formula": "CaF2", "space_group": "Fm-3m", "share_of_atoms": 0.2, "formation_energy_eV_per_atom": -4.245, "structure_is_from": "the Materials Project"}], "energy_above_that_mixture_meV_per_atom": 63}, "structure": {"cell": {"a": 6.062, "c": 7.436}, "sites": [["Cs", "1a", 0, 0, 0], ["Cs", "2d", "1/3", "2/3", 0.3303], ["Ca", "1b", 0, 0, 0.5], ["Cu", "2d", "1/3", "2/3", 0.8441], ["F", "3e", 0.5, 0, 0], ["F", "6i", 0.1757, 0.8243, 0.6803]], "relaxed_in": "r²SCAN", "before_relaxation": {"source": "a calculated one from the Alexandria database", "space_group": "P-3m1", "cell": {"a": 6.152, "c": 7.544}, "sites": [["Cs", "1a", 0, 0, 0], ["Cs", "2d", "1/3", "2/3", 0.3292], ["Ca", "1b", 0, 0, 0.5], ["Cu", "2d", "1/3", "2/3", 0.8419], ["F", "3e", 0.5, 0, 0], ["F", "6i", 0.1749, 0.8251, 0.679]]}}, "notes_on_the_results": {"notes": ["The states at the Fermi level are averaged over about 0.1 eV. Its bands overlap so little that this average may be what gives it most of them, so they and the Sommerfeld coefficient are only rough.", "Through its 6 F, Ca shares corners with 6 Cu. Through its 6 F, Cu shares corners with 3 Ca and 3 Cu (Cu–F–Cu 180°). That count leaves out Cs.", "The magnetic order is undecided, since the lowest states are too close to rank with confidence.", "The Cu ions lie on a symmetry axis and, by a rough count from the net moment, may have their d level partly filled, and no run started from a Jahn–Teller distortion that alternates from ion to ion. So r²SCAN could have missed a gap that needs such a distortion, or an order of the orbitals or charges.", "Any gap is under 0.05 eV, as the valence and conduction bands touch or nearly do."]}, "run_times": {"relaxation_and_ground_state": ["The learned potential PET-MAD, first guess at the structure, which DFT may not use (15 atoms): 21 s on 4 vCPUs (Intel Xeon).", "r²SCAN single point, 5 runs (15 atoms): from 11 s (100 k-points, light settings) to 34 s (100 k-points, spin-polarised, light settings) on 4 vCPUs (Intel Xeon), summing to 1.7 min.", "r²SCAN single point, 11 runs (spin-polarised): from 9 s (15 atoms, 192 k-points, light settings) to 67 s (30 atoms, 243 k-points) on 16 vCPUs (Intel Xeon), summing to 4.9 min.", "r²SCAN relaxation (15 atoms, 144 k-points, spin-polarised, 5 steps): 24 s on 16 vCPUs (Intel Xeon).", "r²SCAN single point with band energies, 4 runs (15 atoms, 486 k-points, spin-polarised): from 14 s (bands at 6 k-points) to 59 s (bands at 117 k-points) on 16 vCPUs (Intel Xeon), summing to 2.4 min.", "Together these used 2.2 vCPU-hours."]}}